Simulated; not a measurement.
{"formula": "La3Pt7B2", "space_group": "R-3m", "property": "electric field gradients and quadrupole couplings", "method": {"name": "r²SCAN", "program": "dft", "known_error": "These runs use's own PAW data, which differ from the ground state's."}, "notes": ["The gradients are for atoms at rest. Vzz is the tensor's principal value of largest size. A coupling is the size of eQVzz/h, for the isotope's tabulated quadrupole moment Q (Stone, IAEA, INDC(NDS)-0833, 2021). A site's number counts its element's sites in the structure's order.", "Spin–orbit coupling is left out, which can move the gradients at and beside Pt. In our tests it moved some heavy elements' by next to nothing, and Bi's in Bi₂Se₃ by over half."], "caution": "Some of these results are doubtful; see the notes after them.", "values": {"sites": {"La1": {"Vzz_1e21_V_per_m2": 21.2, "asymmetry": 0.0, "isotope": "139La", "quadrupole_coupling_size_MHz": 106, "highest_NQR_line_MHz": 22.6}, "La2": {"Vzz_1e21_V_per_m2": -1.29, "asymmetry": 0.0, "isotope": "139La", "quadrupole_coupling_size_MHz": 6.44, "highest_NQR_line_MHz": 1.38}, "Pt1": {"Vzz_1e21_V_per_m2": -20.5, "asymmetry": 0.0, "Vzz_axis": "along c"}, "Pt2": {"Vzz_1e21_V_per_m2": 10.0, "asymmetry": 0.93, "Vzz_axis": "at right angles to c"}, "B": {"Vzz_1e21_V_per_m2": -0.01}}}, "structure": {"cell": {"a": 5.575, "c": 23.289}, "sites": [["La", "3a", 0, 0, 0], ["La", "6c", 0, 0, 0.1451], ["Pt", "3b", 0, 0, 0.5], ["Pt", "18h", 0.1661, 0.8339, 0.3992], ["B", "6c", 0, 0, 0.3306]], "relaxed_in": "r²SCAN", "starting_structure": "a calculated one from the Alexandria database"}, "ground_state": {"method": "r²SCAN", "program": "dft", "energy_above_hull_meV_per_atom": 70, "magnetic_order": "none"}, "notes_on_the_results": {"notes": ["By Löwdin's projections in the DFT code, Pt1's d orbitals hold 8.99 electrons, and dxy + dx²−y² − (dxz + dyz)/2 − dz² is +0.05, with z along the axis of Vzz; Pt2's d orbitals hold 8.85 electrons, and dxy + dx²−y² − (dxz + dyz)/2 − dz² is −0.14, with z along the axis of Vzz. These counts move charge from anions to cations, so they compare only between sites with like neighbours, and to about 0.03 electron. A positive imbalance makes Vzz more positive, but uneven p orbitals, which aren't counted, often outweigh it.", "The gradient at Pt1 and Pt2 is what is left of large parts that cancel.", "At La1, La2 and B, a coarser mesh of k-points may change the gradient by up to a quarter, or by 0.04 × 10²¹ V/m² where it is small.", "We haven't compared a gradient at Pt1 and Pt2 with measurement, so the known error doesn't cover it.", "At B the asymmetry comes out as 0.00, and 11B's coupling and highest NQR line as 0.0059 and 0.0029 MHz. Only Vzz is given as a value, and it shows only that the gradient is near zero, since in a metal so small a one may be mostly the k-mesh's noise.", "Where the asymmetry is near 1, Vzz's sign and axis say little."]}, "run_times": {"this_property": ["r²SCAN single point with electric field gradients (12 atoms, 1,323 k-points): 65 s on 4 vCPUs (Intel Xeon).", "r²SCAN single point with electric field gradients on a coarser k-mesh as a check (12 atoms, 500 k-points): 65 s on 4 vCPUs (Intel Xeon).", "r²SCAN single point (12 atoms, 500 k-points): 41 s on 4 vCPUs (Intel Xeon).", "Together these used 11 vCPU-minutes."]}}